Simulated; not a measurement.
{"formula": "Ti2CrCo", "space_group": "P4/mmm", "property": "optical response and colour of a metal", "method": {"name": "r²SCAN", "program": "dft", "known_error": "In our tests on 21 metals, its reflectance near 633 nm missed the measured one by 4 percentage points in the median, but by 19 to 28 in copper, TiN and AuAl₂, and in an earlier test by 38 in VN."}, "notes": ["The spectrum is that of independent particles, without local fields or spin–orbit coupling. The free electrons' damping isn't calculated, but taken as 0.1 eV. The transitions between bands are smeared by 0.1 eV, and their lifetimes, which would smooth peaks and dips, are left out.", "A reflectance is a flat surface's at normal incidence, and the colour is that of its mirror reflection in daylight. They and ε are means over polarisations. The film is free-standing and has that mean ε, and the sunlight is AM1.5G. The sphere is far smaller than the wavelength, and a value for a range is a mean over photon energy. The dip is the lowest clear local minimum from 390 to 750 nm, and its place is only rough.", "These are the figures of the magnetic order that is given, and can change much with that order. The plasma energy and colour can be far off if the moments are false.", "The lowest plasmon is taken as the first energy at which ε₁ rises through zero with an ε₂ under 2, or under 5 if that zero is sharp. The strongest peak of energy loss can lie far higher. Over 8 eV ε₁ often grazes zero, so the plasmon can be many eV wide, and another zero could have counted. Its energy hasn't been tested against measurement.", "The remaining notes are on the crystal's structure and ground state.", "r²SCAN puts the magnetic metals Cr, Fe and Co too low in energy beside many of their compounds, so one that has been made can seem unstable, most of all where that element is among its competing phases.", "r²SCAN can give a metal moments that are too large, or that the real one lacks, and can choose the wrong order."], "values": {"unscreened_plasma_energy_of_free_electrons_eV": 4.82, "least_unscreened_plasma_energy_over_polarisations_eV": 4.67, "polarisation_of_plasmon_and_onset": "none, as they are those of the mean ε", "lowest_plasmon_eV": 10.17, "interband_onset_eV": null, "reflectance_percent": {"450 nm": 53, "550 nm": 53, "633 nm": 54, "650 nm": 54}, "permittivity_at_633_nm": {"ε1": 5.0, "ε2": 24}, "dip_in_reflectance": {"wavelength_nm": 460, "reflectance_percent": 52}, "interband_ε2": {"0.5 eV": 36, "0.75 eV": 30, "1 eV": 23, "1.25 eV": 25, "1.5 eV": 26, "2 eV": 23, "3 eV": 22, "5 eV": 10}, "colour_CIELAB": {"L*": 78, "a*": 0, "b*": 0, "C*": 0}, "sunlight_absorbed_by_an_opaque_piece_percent": 43, "daylight_through_a_10_nm_film_percent": 19, "width_of_hyperbolic_range_eV": 0.0, "absorption_of_a_small_sphere_in_water_um2_per_um3": {"400 to 700 nm": 10, "700 to 1350 nm": 4.9}, "mean_interband_ε2_from_800_to_2500_nm": 27}, "structure": {"cell": {"a": 4.27, "c": 2.995}, "sites": [["Ti", "2e", 0, 0.5, 0.5], ["Cr", "1a", 0, 0, 0], ["Co", "1c", 0.5, 0.5, 0]], "relaxed_in": "r²SCAN", "starting_structure": "a calculated one from the Alexandria database"}, "ground_state": {"method": "r²SCAN", "program": "dft", "energy_above_hull_meV_per_atom": 73, "magnetic_order": "ferromagnetic"}, "notes_on_the_results": {"notes": ["The free electrons' plasma energy is 4.82 eV (4.7 across c and 5.1 along c). The mean ε₁ first rises through zero at 1.04 eV, but with an ε₂ of 25 that is too damped to count as a plasmon. The lowest zero that is sharp, or has little loss, is the plasmon at 10.17 eV.", "The mean ε₂ of the transitions between bands is already over 1 at 0.3 eV, the lowest energy that is looked at, so no onset is given. A clear window, in which it stays under 1 just above the plasmon, is looked for only where the plasmon lies under 5 eV.", "The absorption of a small sphere of it in water has no strong, clear peak between 0.5 and 5 eV, but rises to 40 μm² per μm³ by 5 eV. The sphere's plasmon needs ε₁ near −3.5 and a small ε₂.", "From 3.04 eV to 3.38 eV, ε₁ is negative for one polarisation and positive for another, and that is the widest of several such stretches. But to count as hyperbolic it has to be larger in size than ε₂ in both, and no such range is 0.05 eV wide. Within that stretch it comes nearest at 3.17 eV, where ε is 1.9 + 22i across c and −1.7 + 21i along c."]}, "run_times": {"this_property": ["r²SCAN single point with independent-particle optics (4 atoms, 3,630 k-points, 1,815-point k-mesh for the optics, 68 bands, k·p interpolation between the k-points, spin-polarised): 3.1 min on 4 vCPUs (Intel Xeon)."]}}